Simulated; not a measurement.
{"formula": "PtAu2", "space_group": "R-3m", "property": "plasma frequency and Fermi velocity", "method": {"name": "r²SCAN", "program": "The DFT code and BoltzTraP2 26.3.1", "known_error": "In our tests on 28 metals, its plasma frequencies missed the measured ones by 13% in the median and were mostly too high, most of all in the magnets Fe and FeSn, at 1.7 and 2.6 times the measured."}, "notes": ["BoltzTraP2 interpolated the bands from 240 irreducible k-points. The sums over the Fermi surface are at 300 K, without spin–orbit coupling. The plasma frequency is Drude's, unscreened. All electrons are taken to have one mean free path λ, which isn't calculated. Correlations that make electrons heavier are left out."], "caution": "The crystal's structure or ground state is in some doubt; see the notes after the results.", "values": {"plasma_frequency_eV": 6.97, "rms_fermi_velocity_1e5_m_per_s": 8.76, "resistivity_times_mean_free_path_1e-16_ohm_m2": 9.16, "lowest_plasma_frequency_eV": 6.44, "highest_plasma_frequency_eV": 7.22, "resistivity_times_mean_free_path_along_best_axis_1e-16_ohm_m2": 8.13, "resistivity_times_mean_free_path_along_worst_axis_1e-16_ohm_m2": 12.3}, "structure": {"cell": {"a": 2.845, "c": 42.852}, "sites": [["Pt", "3a", 0, 0, 0], ["Pt", "3b", 0, 0, 0.5], ["Au", "6c", 0, 0, 0.1119], ["Au", "6c", 0, 0, 0.2782]], "relaxed_in": "r²SCAN", "starting_structure": "a calculated one from the Alexandria database"}, "ground_state": {"method": "r²SCAN", "program": "dft", "energy_above_hull_meV_per_atom": 19, "magnetic_order": "none"}, "notes_on_the_results": {"notes": ["The plasma frequency is 7.22 eV in the ab plane and 6.44 along c, with a root mean square of 6.97. On their own k-mesh, these sums have 0.40 states per eV and atom at the Fermi level.", "The resistivity times λ is 8.13 × 10⁻¹⁶ Ω m² in the ab plane and 12.3 along c, with a harmonic mean of 9.16.", "The remaining notes are on the crystal's structure and ground state.", "Another structure of this formula, one from Alexandria in space group P-3m1, lies 6 meV per atom below the crystal."]}, "run_times": {"this_property": ["r²SCAN single point with band energies, 3 runs (6 atoms, 484 k-points): from 24 s (bands at 111 k-points) to 37 s (bands at 240 k-points) on 4 vCPUs (Intel Xeon), summing to 96 s.", "BoltzTraP2, band interpolation and Boltzmann transport, 2 runs (6 atoms, 8 bands): 24 s (111 irreducible k-points) and 34 s (240 irreducible k-points) on 4 vCPUs (AMD EPYC).", "Together these used 10 vCPU-minutes."]}}